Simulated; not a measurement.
{"formula": "C5H5Cl2N3", "space_group": "Iba2", "property": "spin–orbit splittings at the band edges", "method": {"name": "r²SCAN with spin–orbit coupling", "program": "dft", "known_error": "In our tests on 11 semiconductors with no atom heavier than tellurium, r²SCAN's split-off energies were typically 5% under the measured ones (in Carrier and Wei, arXiv:cond-mat/0403409), while its gaps are usually too narrow, and its spin splittings have had only one test against measurement (Sakano et al., arXiv:1205.3005)."}, "notes": ["The bands, and so the gap, were made self-consistent with spin–orbit coupling, with no atom moved.", "Coordinates of k are in the reciprocal axes of the conventional cell.", "The remaining notes are on the crystal's structure and ground state.", "In a crystal of molecules, the gap in r²SCAN+rVV10 was typically 35 to 45% narrower than by G₀W₀ in our tests."], "structure": {"cell": {"a": 11.432, "b": 23.038, "c": 4.897}, "sites": [["C", "8c", 0.1441, 0.133, 0], ["C", "8c", 0.1719, 0.3473, 0.28], ["C", "8c", 0.179, 0.4161, 0.6291], ["C", "8c", 0.2002, 0.092, 0.1595], ["C", "8c", 0.2081, 0.164, 0.8104], ["H", "8c", 0.0278, 0.339, 0.0452], ["H", "8c", 0.0316, 0.4444, 0.8049], ["H", "8c", 0.0512, 0.1406, 0.0229], ["H", "8c", 0.1417, 0.2939, 0.9551], ["H", "8c", 0.1548, 0.4698, 0.9553], ["N", "8c", 0.1029, 0.3184, 0.1001], ["N", "8c", 0.1171, 0.4554, 0.7809], ["N", "8c", 0.1186, 0.3865, 0.4406], ["Cl", "8c", 0.1238, 0.0518, 0.3992], ["Cl", "8c", 0.1402, 0.2146, 0.6]], "relaxed_in": "r²SCAN+rVV10", "starting_structure": "a measured one from the Crystallography Open Database"}, "values": {"r²SCAN_gap_without_the_coupling_eV": 2.9, "r²SCAN_gap_with_the_coupling_eV": 2.9, "valence_top_at": "zone-boundary point k = (0, 1, 0)", "conduction_bottom_at": "near k = (0, 0.08, 0.42)", "valence_spin_splitting_meV": 0, "valence_spin_splitting_coefficient_α_eV_Å": "under 0.05", "conduction_spin_splitting_meV": 0}, "ground_state": {"method": "r²SCAN+rVV10", "program": "dft", "energy_above_hull_meV_per_atom": 211, "magnetic_order": "none"}, "notes_on_the_results": {"notes": ["Without the coupling, the valence edge at the zone-boundary point k = (0, 1, 0) has three levels within 209 meV. With it, the second pair of levels there lies 151 meV lower than the first, and the third 209 meV lower. The closest fit to one threefold level has a split-off energy of under 1 meV. That doesn't count as a value, since unrelated levels can fit so small an energy by chance.", "Without the coupling, the conduction edge isn't a threefold level that lies clear of the other bands, so it gets no split-off energy.", "Spins at the valence edge: the band's two branches lie within 1 meV of each other. Near the zone-boundary point k = (0, 1, 0) they have no splitting that is linear in k, or one with a coefficient under 0.05 eV Å.", "Spins at the conduction edge: the band's two branches lie within 1 meV of each other. The edge lies 0.156 Å⁻¹ from the zone-boundary point k = (0, 0.5, 0.5), where time reversal makes them meet, and 28 meV lower than the band there. That is more than the splitting, so the edge has been moved by something else, and no linear coefficient describes it."]}, "run_times": {"this_property": ["r²SCAN single point (60 atoms, 15 k-points): 33 s on 4 vCPUs (Intel Xeon).", "r²SCAN single point (60 atoms, 64 k-points): 42 s on 16 vCPUs (Intel Xeon).", "r²SCAN single point with band energies, 2 runs (60 atoms, 15 k-points): 25 s (bands at 20 k-points) and 47 s (bands at 36 k-points) on 16 vCPUs (Intel Xeon).", "r²SCAN+SOC single point with band energies (60 atoms, 15 k-points, with a search for the band edges over many further k-points): 4.0 min on 16 vCPUs (Intel Xeon).", "Together these used 96 vCPU-minutes."]}}